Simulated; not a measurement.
{"formula": "Cs3Ca2MgCl9", "space_group": "P-3m1", "property": "electric field gradients and quadrupole couplings", "method": {"name": "r²SCAN+rVV10", "program": "dft", "known_error": "In our tests on 74 crystals, 83 quadrupole couplings of various elements lay typically 10% from the measured ones, and within 25% four times in five, though small ones can be far off."}, "notes": ["The gradients are for atoms at rest. Vzz is the tensor's principal value of largest size. A coupling is the size of eQVzz/h, for the isotope's tabulated quadrupole moment Q (Stone, IAEA, INDC(NDS)-0833, 2021). A site's number counts its element's sites in the structure's order.", "The remaining notes are on the crystal's structure and ground state.", "The gap of a halide in r²SCAN+rVV10 is typically 25 to 35% too narrow, by our tests."], "structure": {"cell": {"a": 7.421, "c": 9.1}, "sites": [["Cs", "1a", 0, 0, 0], ["Cs", "2d", "1/3", "2/3", 0.3333], ["Ca", "2d", "1/3", "2/3", 0.8232], ["Mg", "1b", 0, 0, 0.5], ["Cl", "3e", 0.5, 0, 0], ["Cl", "6i", 0.1595, 0.8405, 0.658]], "relaxed_in": "r²SCAN+rVV10", "starting_structure": "a calculated one from the Alexandria database"}, "values": {"sites": {"Cs1": {"Vzz_1e21_V_per_m2": -0.36, "asymmetry": 0.0, "isotope": "133Cs", "quadrupole_coupling_size_MHz": 0.03, "highest_NQR_line_MHz": 0.006}, "Cs2": {"Vzz_1e21_V_per_m2": 0.27, "asymmetry": 0.0, "isotope": "133Cs", "quadrupole_coupling_size_MHz": 0.022, "highest_NQR_line_MHz": 0.005}, "Ca": {"Vzz_1e21_V_per_m2": -0.079, "asymmetry": 0.0, "isotope": "43Ca", "quadrupole_coupling_size_MHz": 0.078, "highest_NQR_line_MHz": 0.017}, "Mg": {"Vzz_1e21_V_per_m2": 0.039, "asymmetry": 0.0, "isotope": "25Mg", "quadrupole_coupling_size_MHz": 0.188, "highest_NQR_line_MHz": 0.056}, "Cl1": {"Vzz_1e21_V_per_m2": 3.43, "asymmetry": 0.03, "Vzz_axis": "towards a neighbouring Ca", "isotope": "35Cl", "quadrupole_coupling_size_MHz": 6.79, "highest_NQR_line_MHz": 3.39}, "Cl2": {"Vzz_1e21_V_per_m2": 5.86, "asymmetry": 0.0, "Vzz_axis": "along its bonds to Ca and Mg", "isotope": "35Cl", "quadrupole_coupling_size_MHz": 11.6, "highest_NQR_line_MHz": 5.79}}}, "ground_state": {"method": "r²SCAN+rVV10", "program": "dft", "energy_above_hull_meV_per_atom": 1, "magnetic_order": "none"}, "notes_on_the_results": {"notes": ["By Löwdin's projections, Cl1's p orbital along the axis of Vzz holds 1.80 electrons, and the two across it 1.85 each on average; Cl2's p orbital along the axis of Vzz holds 1.84 electrons, and the two across it 1.88 each on average. These counts move charge from anions to cations, so they compare only between sites with like neighbours, and to about 0.03 electron. In our tests an imbalance of under 0.2 electron followed the gradient poorly."]}, "run_times": {"this_property": ["r²SCAN+rVV10 single point with electric field gradients (15 atoms, 100 k-points): 32 s on 4 vCPUs (Intel Xeon).", "r²SCAN+rVV10 single point (15 atoms, 100 k-points): 34 s on 4 vCPUs (Intel Xeon).", "Together these used 4.4 vCPU-minutes."]}}